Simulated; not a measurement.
{"reaction": "WF2Cl4 → WF2Cl3 + Cl", "what": "Loss of Cl from tetrachlorodifluorotungsten as a radical, in the gas", "about": "Each species is calculated as one uncharged molecule in vacuum, in its lowest form found, whatever its form in a real solid, liquid or vapour. Molecules are chosen to fill series, and some have never been made.", "series": ["Loss of Cl from WCl4Z2 as a radical, in the gas", "Loss of Cl from WClₙF₆₋ₙ as a radical, in the gas"], "method": {"program": "The DFT code, in Gaussian basis sets, with all electrons and scalar relativity (X2C).", "structures": "Shapes, conformers and spins were searched with the learned potential OrbMol-v2. The lowest few of each spin were then relaxed in PBE0-D3(BJ), which also gave the harmonic vibrations. That used x2c-TZVPPall on C and H, and the energies' basis on other atoms.", "energies": "Single points on those structures, each with a search for lower electronic states, in x2c-TZVPPall (quadruple zeta from K on) with added diffuse functions, and with no counterpoise correction. Open shells are unrestricted, and so is a singlet where that lowers it. Each species has the spin that is lowest in ωB97M-V, which is the main method. ωB97M(2) is a double hybrid. Its second-order term can fail badly for a partly filled d shell, above all in the first row.", "CCSD(T)": "On restricted Hartree–Fock orbitals, in x2c-TZVPPall, plus MP2's change on going to x2c-QZVPPall with added diffuse functions. Hf to Hg instead have cc-pwCVTZ-PP and cc-pwCVQZ-PP, with core potentials. The valence is correlated, with any shells just under it, and the rest is frozen. It isn't extrapolated to a complete basis.", "thermal_terms": "An ideal gas at 1 bar, of rigid rotors with PBE0-D3(BJ)'s unscaled harmonic vibrations. The entropy of modes under about 100 cm⁻¹ is damped by Grimme's formula. Only one conformer counts, so entropies and free energies of floppy molecules are rough. All the methods share these terms, and the spin–orbit shift.", "charges_and_bond_orders": "Intrinsic charges and spin populations come from the DFT code's own form of intrinsic atomic orbitals, and bond orders are Wiberg–Mayer indices in similar orbitals.", "spin_orbit_coupling": "Its shift is that of self-consistent two-component PBE0, in a triple-zeta basis with spin–orbit core potentials on heavy atoms. A light degenerate radical has its first-order lowering instead, and a free F, Cl or Br atom has its hydride's shift plus that lowering (an atom's from the DFT code's built-in PBE atom)."}, "check_against_measurements": "On 30 measured transition metals' bond enthalpies (nearly all to F, Cl or methyl, and none of them to Zr or Hf), ωB97M-V is off by a mean of 18 kJ/mol (4.8%), and passes the marks that were set beforehand. Its changes between like molecules are 23% off, and 47 of the 49 clear ones have the right sign. The other methods' mean errors are PBE0-D3(BJ) 3.7%, r²SCAN-D4 6.2%, ωB97M(2) 5.3%, CCSD(T) 3.8% on 25. CCSD(T)'s leaves out 1 case with a free Cu atom or opposed spins, withheld by a rule made after this check showed that such values can be far off.", "check_of_the_search": "Of 139 random reactions that were searched again, with 2.5 times the effort and other random starts, 0 of 263 species and 2 of 32 saddles came out over 4 kJ/mol lower. The largest fall in a barrier was 41 kJ/mol (13%). The reaction enthalpies moved by a mean of 0.1 kJ/mol (0.04%). That leaves out 1 whose repeat hadn't ended.", "products_less_reactants": {"enthalpy_at_298_K_kJ_per_mol": {"ωB97M-V": 214.4, "PBE0-D3(BJ)": 239.2, "r²SCAN-D4": 270.0, "ωB97M(2)": 234.0, "CCSD(T)": 225.9}, "agreement": "The 5 values agree on its sign. They span 56 kJ/mol, or 26% of ωB97M-V's.", "its_parts_kJ_per_mol": {"ωB97M-V electronic energy": 223.9, "spin–orbit shift": -7.7, "PBE0-D3(BJ) zero-point energy": -4.1, "heating to 298 K": 2.3}, "PBE0-D3(BJ)_entropy_at_298_K_J_per_mol_K": 155, "ωB97M-V_Gibbs_energy_at_1_bar_kJ_per_mol": {"298 K": 168, "500 K": 137, "700 K": 105}, "D3(BJ)_dispersion's_part_of_PBE0's_value_kJ_per_mol": 9.7}, "the_broken_bond_in_PBE0-D3(BJ)": {"ligand": "Cl", "distances_Å": {"W–Cl": 2.277}, "bond_order": 0.94, "relaxed_force_constant_N_per_m": 243, "ligand's_intrinsic_charge_e": -0.23, "ligand's_Bader_charge_e": -0.43, "electronic_energy_to_part_the_unrelaxed_fragments_kJ_per_mol": 328, "their_relaxation_afterwards_kJ_per_mol": {"the rest": -79, "the ligand": 0}}, "ceilings_on_the_rate": {"method": "A rough ceiling, as no path was searched: the equilibrium constant, times the rate at which the two products would rejoin if every collision of hard spheres 5 Å across did so, and at most kT/h. A barrier to rejoining, a change of spin or the need to line up makes the real rate lower, perhaps by powers of ten. It's the forward rate alone, in the high-pressure limit, so a small molecule at a reactor's pressure can be far slower, and a surface far faster. The rates aren't checked against measurements, and an error of 10 kJ/mol changes one 8-fold at 300 °C. The methods share their entropies, whose error can be tenfold too, and isn't in the spread.", "200 °C": {"log10_of_the_rate_per_s": {"ωB97M-V": -5.7, "PBE0-D3(BJ)": -8.5, "r²SCAN-D4": -11.9, "ωB97M(2)": -7.9, "CCSD(T)": -7.0}, "spread_across_methods_in_powers_of_ten": 6.1, "in_ωB97M-V": {"set_by": "the products' parting", "ΔH_kJ_per_mol": 214, "log10_of_the_prefactor_of_exp(−ΔH/RT)_per_s": 17.9}}, "300 °C": {"log10_of_the_rate_per_s": {"ωB97M-V": -1.6, "PBE0-D3(BJ)": -3.9, "r²SCAN-D4": -6.7, "ωB97M(2)": -3.4, "CCSD(T)": -2.7}, "spread_across_methods_in_powers_of_ten": 5.1, "in_ωB97M-V": {"set_by": "the products' parting", "ΔH_kJ_per_mol": 214, "log10_of_the_prefactor_of_exp(−ΔH/RT)_per_s": 17.9}}, "400 °C": {"log10_of_the_rate_per_s": {"ωB97M-V": 1.2, "PBE0-D3(BJ)": -0.7, "r²SCAN-D4": -3.1, "ωB97M(2)": -0.3, "CCSD(T)": 0.4}, "spread_across_methods_in_powers_of_ten": 4.3, "in_ωB97M-V": {"set_by": "the products' parting", "ΔH_kJ_per_mol": 214, "log10_of_the_prefactor_of_exp(−ΔH/RT)_per_s": 17.8}}}, "species": [{"species": "WF2Cl4", "name": "tetrachlorodifluorotungsten", "formula": "Cl4F2W", "spin": "singlet", "starts_relaxed": {"by the learned potential": 16, "by DFT, until clearly higher": 4}, "in_PBE0-D3(BJ)": {"bonds_to_the_centre": [{"ligand": "F", "count": 2, "distances_Å": {"W–F": 1.839}, "bond_order": 0.82, "relaxed_force_constant_N_per_m": 468, "ligand's_intrinsic_charge_e": -0.4}, {"ligand": "Cl", "count": 4, "distances_Å": {"W–Cl": 2.277}, "bond_order": 0.94, "relaxed_force_constant_N_per_m": 243, "ligand's_intrinsic_charge_e": -0.23}], "angles_degrees": {"Cl–W–Cl": [90, 180], "Cl–W–F": [90], "F–W–F": [180]}, "centre's_charge_e": {"intrinsic": 1.72, "Bader": 2.94}, "dipole_moment_D": 0.01, "highest_filled_level_eV": -9.24, "orbital_gap_eV": 3.86, "zero_point_energy_kJ_per_mol": 26.8, "entropy_at_298_K_J_per_mol_K": 403, "strongest_harmonic_infrared_bands_[cm⁻¹,km/mol]": [[166, 3], [213, 88], [386, 375], [687, 205]], "atoms_Å": "W 0.000 0.000 0.000; F -0.529 -0.126 1.757; F 0.527 0.126 -1.758; Cl 0.379 -2.245 -0.047; Cl 2.147 0.350 0.672; Cl -2.148 -0.350 -0.668; Cl -0.381 2.244 0.050"}}, {"species": "WF2Cl3", "name": "trichlorodifluorotungsten", "formula": "Cl3F2W", "spin": "doublet", "⟨S²⟩_in_ωB97M-V": 0.754, "starts_relaxed": {"by the learned potential": 16, "by DFT, until clearly higher": 7}, "in_PBE0-D3(BJ)": {"bonds_to_the_centre": [{"ligand": "F", "count": 2, "distances_Å": {"W–F": 1.816}, "bond_order": 0.88, "relaxed_force_constant_N_per_m": 502, "ligand's_intrinsic_charge_e": -0.39}, {"ligand": "Cl", "count": 1, "distances_Å": {"W–Cl": 2.223}, "bond_order": 1.1, "relaxed_force_constant_N_per_m": 309, "ligand's_intrinsic_charge_e": -0.21}, {"ligand": "Cl", "count": 2, "distances_Å": {"W–Cl": 2.296}, "bond_order": 0.86, "relaxed_force_constant_N_per_m": 244, "ligand's_intrinsic_charge_e": -0.34}], "angles_degrees": {"Cl–W–Cl": [93, 175], "Cl–W–F": [89, 113], "F–W–F": [135]}, "centre's_charge_e": {"intrinsic": 1.68, "Bader": 2.64}, "centre's_intrinsic_spin_population": 0.81, "dipole_moment_D": 0.2, "highest_filled_level_eV": -7.21, "orbital_gap_eV": 2.9, "zero_point_energy_kJ_per_mol": 22.7, "entropy_at_298_K_J_per_mol_K": 393, "strongest_harmonic_infrared_bands_[cm⁻¹,km/mol]": [[260, 30], [381, 176], [433, 36], [710, 170], [722, 42]], "atoms_Å": "W 0.000 0.000 0.000; F 0.186 -1.003 -1.502; F -1.397 0.799 0.840; Cl 1.930 0.325 1.055; Cl -0.441 -1.920 1.180; Cl 0.259 1.890 -1.278"}}, {"species": "Cl", "name": "chlorine atom", "formula": "Cl", "smiles": "[Cl]", "spin": "doublet", "⟨S²⟩_in_ωB97M-V": 0.752}], "run_times": ["search over shapes, conformers and spins, with the learned potential OrbMol-v2, 2 runs (6 to 7 atoms): 18 to 19 s each on 4 vCPUs (AMD EPYC, Intel Xeon).", "PBE0-D3(BJ) relaxations and vibrations, in the DFT code (7 atoms): 637 s on 8 vCPUs (AMD EPYC).", "single points in four functionals, with PBE0's charges and bond orders, in the DFT code (7 atoms): 86 s on 8 vCPUs (AMD EPYC).", "PBE0-D3(BJ) relaxations and vibrations, in the DFT code, 2 runs (1 to 6 atoms): 5 to 2,730 s each on 4 vCPUs (AMD EPYC, Intel Xeon).", "single points in four functionals, with PBE0's charges and bond orders, in the DFT code, 2 runs (1 to 6 atoms): 7 to 236 s each on 4 vCPUs (AMD EPYC, Intel Xeon).", "PBE0 single points without and with spin–orbit coupling, in the DFT code, 3 runs (2 to 7 atoms): 3 to 86 s each on 4 vCPUs (AMD EPYC).", "CCSD(T) in a triple-zeta basis, and MP2 in a quadruple-zeta one, in the DFT code, 2 runs (6 to 7 atoms): 120 to 600 s each on 16 vCPUs (AMD EPYC).", "CCSD(T) in a triple-zeta basis, and MP2 in a quadruple-zeta one, in the DFT code (1 atoms): 4 s on 4 vCPUs (AMD EPYC).", "PBE0-D3(BJ) single points of the two unrelaxed fragments, in the DFT code (6 atoms): 27 s on 4 vCPUs (AMD EPYC)."]}